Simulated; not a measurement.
{"formula": "KEu2Cd2Sb3", "space_group": "Pnma", "property": "relaxed structure and formation energy", "method": {"name": "r²SCAN+rVV10", "program": "dft"}, "notes": ["A learned potential took the relaxation's first steps, and DFT finished it. No distortion of lower symmetry was looked for, except any that an order of spins or orbitals brings, so the crystal may be unstable against one.", "The hull is built from a list of measured and predicted phases of these elements, in the same method. Most of those were relaxed by a learned potential and then loosely by DFT, which in a few left the potential's cell as it was.", "The states at the Fermi level are averaged over about 0.1 eV.", "A label such as Eu1 counts that element's sites, in the structure's order.", "Our list of phases has no other structure of this formula, so none was compared.", "r²SCAN can make the volume of a compound of divalent Eu 5% too small."], "caution": "Some of these results are doubtful; see the notes after them.", "structure": {"cell": {"a": 12.456, "b": 4.818, "c": 16.058}, "sites": [["K", "4c", 0.0905, 0.25, 0.0402], ["Eu", "4c", 0.1391, 0.25, 0.7761], ["Eu", "4c", 0.4005, 0.25, 0.9213], ["Cd", "4c", 0.1254, 0.25, 0.2767], ["Cd", "4c", 0.1984, 0.25, 0.5719], ["Sb", "4c", 0.2894, 0.25, 0.408], ["Sb", "4c", 0.3822, 0.25, 0.6867], ["Sb", "4c", 0.4192, 0.25, 0.1255]], "relaxed_in": "r²SCAN+rVV10", "before_relaxation": {"source": "a calculated one from the Materials Project", "space_group": "Pnma", "cell": {"a": 12.659, "b": 4.879, "c": 16.296}, "sites": [["K", "4c", 0.0922, 0.25, 0.0461], ["Eu", "4c", 0.1357, 0.25, 0.7803], ["Eu", "4c", 0.3996, 0.25, 0.9239], ["Cd", "4c", 0.1296, 0.25, 0.2805], ["Cd", "4c", 0.1973, 0.25, 0.5762], ["Sb", "4c", 0.2891, 0.25, 0.4127], ["Sb", "4c", 0.3774, 0.25, 0.6922], ["Sb", "4c", 0.4215, 0.25, 0.1274]]}}, "values": {"formation_energy_eV_per_atom": -0.845, "energy_above_hull_meV_per_atom": 0, "cohesive_energy_eV_per_atom": 2.94, "band_gap_eV": 0.0, "states_at_fermi_level_per_eV_per_atom": 0.11, "unenhanced_sommerfeld_coefficient_mJ_per_K2_per_mol_of_atoms": 0.25, "density_g_per_cm3": 6.43, "volume_Å3_per_atom": 30.12, "magnetic_order": "ferromagnetic", "kind_of_order_is_decided_in_this_method": false, "net_moment_μB_per_formula_unit": 13.98, "formation_energy_with_spin_orbit_eV_per_atom": -0.845, "band_gap_with_spin_orbit_eV": 0.0, "states_at_fermi_level_with_spin_orbit_per_eV_per_atom": null, "dimensions_of_bonding": 3, "is_polar": false, "nearest_neighbours_Å": {"Cd–Sb": 2.81, "Eu–Sb": 3.26, "K–Sb": 3.38}, "neighbours": {"K": "5 Sb (2 at 3.38, 2 at 3.54 and 1 at 3.84 Å), 2 K at 3.54 Å and 3 Cd (2 at 3.60 and 1 at 3.82 Å) [1 more Sb at 4.32 Å]", "Eu1": "6 Sb at 3.26 to 3.49 Å, 3 Cd (1 at 3.36 and 2 at 3.80 Å) and 1 Eu at 4.00 Å", "Eu2": "6 Sb (1 at 3.29, 4 at 3.38 and 1 at 3.78 Å), 5 Cd (2 at 3.36, 2 at 3.63 and 1 at 3.71 Å) and 1 Eu at 4.00 Å", "Cd1": "4 Sb (2 at 2.81, 1 at 2.94 and 1 at 3.01 Å), 4 Eu (2 at 3.36 and 2 at 3.80 Å) and 1 K at 3.82 Å", "Cd2": "4 Sb (1 at 2.87, 1 at 2.94 and 2 at 2.95 Å), 4 Eu (1 at 3.36, 2 at 3.63 and 1 at 3.71 Å) and 2 K at 3.60 Å", "Sb1": "2 Cd at 2.87 and 2.94 Å (113° apart), 4 Eu (2 at 3.33 and 2 at 3.38 Å) and 3 K (2 at 3.54 and 1 at 3.84 Å)", "Sb2": "3 Cd (2 at 2.81 and 1 at 2.94 Å), 3 Eu (1 at 3.26, 1 at 3.35 and 1 at 3.78 Å) and 2 K at 3.38 Å", "Sb3": "3 Cd (2 at 2.95 and 1 at 3.01 Å) and 5 Eu (1 at 3.29, 2 at 3.38 and 2 at 3.49 Å)"}, "lowest_mixture_of_other_formulas": [{"formula": "Eu2CdSb2", "space_group": "Cmc2_1", "share_of_atoms": 0.625, "formation_energy_eV_per_atom": -1.006, "structure_is_by_analogy": true}, {"formula": "KCdSb", "space_group": "Pnma", "share_of_atoms": 0.375, "formation_energy_eV_per_atom": -0.52, "structure_is_by_analogy": true}], "energy_above_that_mixture_meV_per_atom": -21}, "notes_on_the_results": {"notes": ["The values with spin–orbit coupling rest on a further run, with no atom moved and the spins started along c. All the others leave it out. The states vary steeply with energy near the Fermi level, so their average can be far from the density at that level itself.", "The formation energy is relative to bcc K, distorted bcc Eu (antiferromagnetic in r²SCAN+rVV10), hcp Cd and rhombohedral Sb.", "The relaxed crystal is itself among the listed phases, one from the Materials Project, and the Materials Project or the COD lists a sample in its space group.", "The magnetic order is undecided, since the lowest states are too close to rank with confidence.", "It has no gap, as the valence and conduction bands overlap, by at least 0.22 eV. r²SCAN puts europium's filled 4f states too high, which often closes a gap, and then makes its magnetic order unreliable. In that functional the crystal's electrons nearly fill whole bands, so the real one may well be a semiconductor.", "With spin–orbit coupling it has no gap, as the valence and conduction bands, of both spins together, overlap by at least 0.04 eV. Without it there is none, as they overlap by at least 0.05 eV. The two overlaps come from different k-points, so a change in them needn't all be the coupling's.", "r²SCAN+rVV10 can choose the wrong magnetic order in a metal."], "on_the_method": {"known_error": "On compounds with a large volume per atom in our tests, it missed measured formation enthalpies by 0.06 eV per atom and volumes by 1.7% on average. Its competing phases and elements may have used any of our builds. Put on one zero, their energies agreed within 0.13 meV per atom in nine of ten, but about one magnetic run in fifty ended in another state."}}, "run_times": {"relaxation_and_ground_state": ["The learned potential PET-OMat, first guess at the structure, which DFT may not use (32 atoms): 10 s on 4 vCPUs (AMD EPYC).", "r²SCAN+rVV10 single point, 45 runs (spin-polarised): from 20 s (32 atoms, 40 k-points, light settings) to 2.4 min (32 atoms, 96 k-points) on 16 vCPUs, summing to 48 min.", "r²SCAN+rVV10 relaxation (32 atoms, 48 k-points, spin-polarised, 6 steps): 1.7 min on 16 vCPUs (AMD EPYC).", "r²SCAN+rVV10 single point with band energies, 2 runs (32 atoms, 96 k-points, spin-polarised): 79 s (bands at 4 k-points) and 3.8 min (bands at 77 k-points) on 16 vCPUs (AMD EPYC).", "r²SCAN+rVV10 single point with density of states (32 atoms, 24 k-points, 192-point k-mesh for the density of states, spin-polarised): 1.8 min on 16 vCPUs (Intel Xeon).", "r²SCAN+rVV10+SOC single point with density of states (32 atoms, 24 k-points, 192-point k-mesh for the density of states): 6.5 min on 16 vCPUs (AMD EPYC).", "r²SCAN+rVV10+SOC single point with band energies (32 atoms, 24 k-points, bands at 14 k-points): 4.2 min on 16 vCPUs (Intel Xeon).", "Together these used 18 vCPU-hours."]}}